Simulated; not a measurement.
{"material": "amorphous Si₁₅Ge₁₂Se₇₃", "nominal_atomic_percent": {"Ge": 12.0, "Se": 73.0, "Si": 15.0}, "how_its_cells_were_made": "A learned potential (a NEP) cooled 6 melts of about 100 atoms (starting temperature 1200 K) at 0.7 K/ps, under 0.3 GPa, and another, PET-MAD, annealed them. VASP, in r²SCAN+rVV10 without spin, then relaxed each glass's atoms and volume at 0 K. The melts were cooled under a load, which was chosen to bring six trial glasses near their measured densities. So fast a quench leaves more disorder than a real glass has, and the composition may really crystallise or unmix.", "cells": 6, "density": {"method": "The volume that VASP's r²SCAN+rVV10 gave after the learned potential's quench.", "known_error": "It was about 4% under the measured density in 32 chalcogenide glasses and films.", "g_per_cm3": 3.83}, "thermal_conductivity": {"method": "Calculated by the harmonic theory of Allen and Feldman, in r²SCAN+rVV10 without spin, by our plane-wave PAW DFT code. That relaxed each cell's atoms again at its volume, to 0.003 eV/Å, and found its force constants by perturbation theory, at 300 eV and Γ. They were interpolated to 4×4×4 wavevectors, with the long-ranged forces of the Born charges. A mode's diffusivity sums its couplings to the others by the heat flux, and we gave that sum's delta function a Gaussian's standard deviation of 0.43 to 0.44 meV, which is four spacings of the lower half of the modes. The modes have Bose–Einstein statistics, and the structure is frozen at every temperature. Anharmonicity, the long free paths of sound waves, any electrons' heat and a film's interfaces are left out.", "known_error": "It usually reads low, and it failed its check on changes. For about 35 chalcogenide glasses and films at room temperature, it gave a median of about 0.75 of the measured value, and 0.6 to 1.15 for eight in ten. Most bulk selenides read about 0.7, as did Ge₂Sb₂Te₅, the best-measured film, while one laboratory's films and two Te-rich glasses mostly read high. It followed the changes among bulk Ge–Ga–Se glasses, but among like tellurides it did worse than assuming none. Other temperatures are unchecked, and many such glasses soften or crystallise below 600 K.", "numerical_tests": "In tests on about ten chalcogenide cells, another k-point moved the value at 300 K by up to 4%, and the recommended 500 eV by about 1% at most. Leaving out the Born charges' forces lowered it by 2 to 6%. VASP's force constants, with our own sum, gave 7% more in one cell. Twice the atoms moved GeSe₂'s by −1 ± 3%.", "at_300_k_w_per_m_k": 0.139, "its_standard_error_over_the_cells": 0.002, "by_cell_at_300_k_w_per_m_k": {"1": 0.14, "2": 0.134, "3": 0.133, "4": 0.142, "5": 0.135, "6": 0.147}, "thermal_diffusivity_at_300_k_mm2_per_s": 0.112, "by_temperature_w_per_m_k": {"100 K": 0.123, "150 K": 0.131, "200 K": 0.135, "250 K": 0.137, "300 K": 0.139, "400 K": 0.14, "500 K": 0.141, "600 K": 0.141}}, "minimum_thermal_conductivity": {"method": "Cahill and Pohl's formula, for comparison, with the speeds of sound from Voigt's averages of VASP's r²SCAN+rVV10 elastic constants. For those a learned potential proposed how the ions follow a strain.", "known_error": "It reads high. For about 35 chalcogenides, the value at 300 K was a median 1.3 times the measured one, and 1.1 to 2.1 for eight in ten. Such cells' Young's moduli average about 14% under the measured ones, so the speeds are probably a little low.", "longitudinal_and_transverse_speeds_km_per_s": [2.2, 1.18], "at_300_k_w_per_m_k": 0.26, "at_high_temperature_w_per_m_k": 0.26}, "thermodynamics": {"method": "Our harmonic sums over the same r²SCAN+rVV10 modes of our DFT code, at constant volume.", "known_error": "They weren't checked against measurements. They leave out anharmonicity, expansion, the glass transition and the configurational entropy.", "heat_capacity_j_per_g_k": {"100 K": 0.22, "150 K": 0.269, "200 K": 0.297, "250 K": 0.314, "300 K": 0.324, "400 K": 0.336, "500 K": 0.342, "600 K": 0.345}, "vibrational_entropy_at_300_k_j_per_k_and_mole_of_atoms": 38.0, "zero_point_energy_mev_per_atom": 33.2}, "vibrations": {"method": "Our sums over the same harmonic r²SCAN+rVV10 modes and Allen–Feldman diffusivities of our DFT code, with the cells pooled. A participation ratio is 1 where all atoms share a mode's energy equally.", "known_error": "They weren't checked against measurements. In four cells of various glasses, VASP's wavenumbers agreed within about 5 cm⁻¹ (root mean square). So small a cell describes the lowest band poorly, and overstates a localised mode's participation ratio.", "columns": ["per cent of the modes", "their mean diffusivity in mm²/s", "per cent of the conductivity at 300 K", "their mean participation ratio at Γ", "per cent of the infrared intensity at Γ, by the Born charges of every cell"], "by_wavenumber_per_cm": {"0 to 50": [15.1, 0.302, 44.4, 0.41, 0.4], "50 to 100": [22.7, 0.158, 34.6, 0.4, 2.0], "100 to 150": [16.8, 0.078, 12.4, 0.34, 2.6], "150 to 200": [6.2, 0.024, 1.4, 0.14, 1.5], "200 to 250": [9.8, 0.012, 1.1, 0.09, 5.7], "250 to 300": [12.4, 0.021, 2.2, 0.09, 21.9], "300 to 350": [2.7, 0.012, 0.3, 0.06, 3.9], "350 to 400": [3.7, 0.043, 1.2, 0.05, 26.5], "400 to 450": [6.2, 0.039, 1.7, 0.06, 25.6], "450 to 500": [4.2, 0.025, 0.7, 0.06, 9.8], "500 to 550": [0.2, 0.002, 0.0, 0.03, 0.0]}}, "dielectric_response": {"method": "Perturbation theory in r²SCAN+rVV10 by our DFT code, on one shifted k-point, with the ions' part from the harmonic modes at Γ. One soft mode can dominate that part in a cell, so these are medians over every cell.", "known_error": "These weren't checked against measurements, and defect levels in a quenched cell's gap can inflate them. In 99 chalcogenide cells the electronic constant was a median 6% above that of a method in VASP, and the static one 9%.", "electronic_dielectric_constant": 5.6, "static_dielectric_constant": 7.37, "mean_born_charges_e": {"Ge": 2.28, "Se": -0.85, "Si": 2.29}}, "run_times": ["r²SCAN+rVV10 relaxation, perturbation theory with a field and Allen–Feldman sums in our DFT code, 6 runs (100 atoms): 934 to 1,166 s each on 16 vCPUs (AMD EPYC)."]}